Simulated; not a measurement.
{"formula": "Sr2Rh4ZnGe3", "space_group": "P-4m2", "property": "electric field gradients and quadrupole couplings", "method": {"name": "r²SCAN", "program": "dft", "known_error": "In our tests on 74 crystals, 83 quadrupole couplings of various elements lay typically 10% from the measured ones, and within 25% four times in five, though small ones can be far off."}, "notes": ["The gradients are for atoms at rest. Vzz is the tensor's principal value of largest size. A coupling is the size of eQVzz/h, for the isotope's tabulated quadrupole moment Q (Stone, IAEA, INDC(NDS)-0833, 2021). A site's number counts its element's sites in the structure's order."], "caution": "Some of these results are doubtful; see the notes after them.", "structure": {"cell": {"a": 4.269, "c": 10.209}, "sites": [["Sr", "2g", 0, 0.5, 0.2512], ["Rh", "1a", 0, 0, 0], ["Rh", "1b", 0.5, 0.5, 0], ["Rh", "2g", 0, 0.5, 0.6287], ["Zn", "1c", 0.5, 0.5, 0.5], ["Ge", "1d", 0, 0, 0.5], ["Ge", "2g", 0, 0.5, 0.8757]], "relaxed_in": "r²SCAN", "starting_structure": "a calculated one from the Alexandria database"}, "values": {"sites": {"Sr": {"Vzz_1e21_V_per_m2": -0.8, "asymmetry": 0.66, "isotope": "87Sr", "quadrupole_coupling_size_MHz": 5.89, "highest_NQR_line_MHz": 0.947}, "Rh1": {"Vzz_1e21_V_per_m2": 2.5, "asymmetry": 0.0}, "Rh2": {"Vzz_1e21_V_per_m2": 2.99, "asymmetry": 0.0}, "Rh3": {"Vzz_1e21_V_per_m2": -4.27, "asymmetry": 0.5}, "Zn": {"Vzz_1e21_V_per_m2": 1.49, "asymmetry": 0.0, "Vzz_axis": "along c", "isotope": "67Zn", "quadrupole_coupling_size_MHz": 4.4, "highest_NQR_line_MHz": 1.32}, "Ge1": {"Vzz_1e21_V_per_m2": -4.54, "asymmetry": 0.0, "isotope": "73Ge", "quadrupole_coupling_size_MHz": 21.5, "highest_NQR_line_MHz": 3.59}, "Ge2": {"Vzz_1e21_V_per_m2": -4.75, "asymmetry": 0.1, "isotope": "73Ge", "quadrupole_coupling_size_MHz": 22.5, "highest_NQR_line_MHz": 3.75}}}, "ground_state": {"method": "r²SCAN", "program": "dft", "energy_above_hull_meV_per_atom": 10, "magnetic_order": "none"}, "notes_on_the_results": {"notes": ["At Sr, Rh1, Rh2, Rh3, Ge1 and Ge2, a coarser mesh of k-points may change the gradient by up to a quarter, or by 0.04 × 10²¹ V/m² where it is small."]}, "run_times": {"this_property": ["r²SCAN single point with electric field gradients (10 atoms, 2,250 k-points): 34 s on 16 vCPUs (AMD EPYC).", "r²SCAN single point with electric field gradients (10 atoms, 968 k-points): 57 s on 4 vCPUs (AMD EPYC).", "Together these used 13 vCPU-minutes."]}}